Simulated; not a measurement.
{"formula": "C18H14O3", "space_group": "P-1", "property": "effective masses", "method": {"name": "r²SCAN+rVV10 without spin–orbit coupling or phonons, as the bare bands' conductivity masses, averaged over each edge's carriers at 300 K", "program": "The DFT code and BoltzTraP2 26.3.1"}, "notes": ["A carrier's mass is the harmonic mean over directions.", "The distance to the next band is the least at one k-point, among the states within 0.1 eV of the edge.", "A density-of-states mass gives the effective density of states at 300 K, and can lie under the conductivity mass where a band isn't parabolic.", "Values are capped at 50 mₑ. A heavier mass is only rough, and the interpolation's noise can make it far too light.", "Coordinates of k are in the reciprocal axes of the conventional cell."], "caution": "Some of these results are doubtful; see the notes after them.", "structure": {"cell": {"a": 7.534, "b": 7.777, "c": 11.498, "alpha": 85.59, "beta": 87.09, "gamma": 66.87}, "sites": [["C", "2i", 0.0275, 0.2362, 0.4313], ["C", "2i", 0.0368, 0.7454, 0.3589], ["C", "2i", 0.0296, 0.6621, 0.8747], ["C", "2i", 0.0344, 0.691, 0.6842], ["C", "2i", 0.0799, 0.0741, 0.8674], ["C", "2i", 0.0909, 0.6722, 0.4736], ["C", "2i", 0.1283, 0.808, 0.1509], ["C", "2i", 0.1411, 0.099, 0.6588], ["C", "2i", 0.1571, 0.6635, 0.2531], ["C", "2i", 0.1973, 0.0804, 0.4502], ["C", "2i", 0.1984, 0.5248, 0.8424], ["C", "2i", 0.2014, 0.5428, 0.7169], ["C", "2i", 0.2071, 0.0282, 0.7775], ["C", "2i", 0.2551, 0.0151, 0.563], ["C", "2i", 0.2664, 0.5012, 0.4991], ["C", "2i", 0.328, 0.4342, 0.6287], ["C", "2i", 0.3482, 0.3887, 0.9199], ["C", "2i", 0.4146, 0.9026, 0.7959], ["H", "2i", 0.0383, 0.2949, 0.0418], ["H", "2i", 0.1177, 0.5503, 0.2271], ["H", "2i", 0.1293, 0.0171, 0.9546], ["H", "2i", 0.1956, 0.737, 0.0719], ["H", "2i", 0.2057, 0.8976, 0.1675], ["H", "2i", 0.2853, 0.0094, 0.3776], ["H", "2i", 0.3085, 0.5984, 0.2749], ["H", "2i", 0.3053, 0.409, 1.0115], ["H", "2i", 0.3895, 0.8944, 0.5752], ["H", "2i", 0.3745, 0.2447, 0.9016], ["H", "2i", 0.441, 0.8687, 0.889], ["H", "2i", 0.456, 0.7715, 0.7527], ["H", "2i", 0.4852, 0.4051, 0.9053], ["H", "2i", 0.5101, 0.97, 0.7601], ["O", "2i", 0.0726, 0.2359, 0.2208], ["O", "2i", 0.367, 0.4014, 0.4248], ["O", "2i", 0.4727, 0.2925, 0.6466]], "relaxed_in": "r²SCAN+rVV10", "starting_structure": "a measured one from the Crystallography Open Database"}, "values": {"electron_mass_mₑ": 2.7, "electron_masses_by_direction_mₑ": {"at 5° from the normal to the bc plane": 1.2, "at 4° from b": 3.7, "normal to the ab plane": "over 50"}, "electron_density_of_states_mass_mₑ": 3.6, "effective_density_of_conduction_states_at_300_K_per_cm3": 1.7e+20, "conduction_bottom_at": "zone-boundary point k = (0, 0.5, 0.5)", "distance_to_the_next_conduction_band_eV": 0.44, "hole_mass_mₑ": 8.4, "hole_masses_by_direction_mₑ": {"at 8° from [01−1]": 4.4, "at 19° from [011]": 10, "at 11° from a": 32}, "hole_density_of_states_mass_mₑ": 6.9, "effective_density_of_valence_states_at_300_K_per_cm3": 4.5e+20, "valence_top_at": "zone-boundary point k = (0.5, 0, 0)", "distance_to_the_next_valence_band_eV": 0.02}, "ground_state": {"method": "r²SCAN+rVV10", "program": "dft", "energy_above_hull_meV_per_atom": 215, "magnetic_order": "none"}, "notes_on_the_results": {"notes": ["Electrons, whose edge lies at the zone-boundary point k = (0, 0.5, 0.5): 1.19 mₑ at 5° from the normal to the bc plane, 3.72 at 4° from b and 3700 normal to the ab plane, with a harmonic mean of 2.71. Their density-of-states mass, with all bands and valleys, is 3.64 mₑ. At the edge's own wavevector, the next band lies 0.59 eV higher. Among the states within 0.1 eV of the edge, that vertical distance falls to about 0.44 eV.", "The remaining notes are on the crystal's structure and ground state.", "Its volume ends 8% smaller than in the measured structure from which it began. The calculation leaves out thermal and zero-point expansion.", "In our tests on crystals of molecules, so narrow a gap in r²SCAN+rVV10 was typically 25 to 40% narrower than HSE06's, which may itself be too narrow."], "on_the_method": {"known_error": "We have no test on crystals of molecules or on bands as narrow as its holes', whose masses depend strongly on the functional, and whose real carriers often hop as small polarons."}}, "run_times": {"this_property": ["r²SCAN+rVV10 single point with band energies, 5 runs (70 atoms, 18 k-points): from 16 s (bands at 46 k-points) to 51 s (bands at 320 k-points) on 16 vCPUs (AMD EPYC), summing to 3.3 min.", "BoltzTraP2, band interpolation and Boltzmann transport (70 atoms, 4 bands, 525 irreducible k-points): 5 s on 4 vCPUs (AMD EPYC).", "Together these used 53 vCPU-minutes."]}}